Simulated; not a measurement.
{"formula": "Ni2Pt", "space_group": "C2/m", "property": "relaxed structure and formation energy", "method": {"name": "r²SCAN", "program": "dft", "known_error": "On magnetic metals in our tests, it missed measured formation enthalpies by 0.08 eV per atom and volumes by 2% on average. Its competing phases and elements may have used one too. Put on one zero, their energies agreed within 0.13 meV per atom in nine of ten, but about one magnetic run in fifty ended in another state."}, "notes": ["A learned potential took the relaxation's first steps, and DFT finished it. No distortion of lower symmetry was looked for, except any that an order of spins or orbitals brings, so the crystal may be unstable against one.", "The values with spin–orbit coupling rest on a further run, with no atom moved and the spins started along c. All the others leave it out.", "The hull is built from a list of measured and predicted phases of these elements, in the same method. Most of those were relaxed by a learned potential and then loosely by DFT, which in a few left the potential's cell as it was.", "In our tests the cohesive energies of 22 transition metals missed by 0.4 eV per atom on average, and a compound carries its elements' errors in proportion.", "The states at the Fermi level are averaged over about 0.1 eV.", "A label such as Ni1 counts that element's sites, in the structure's order.", "The formation energy is relative to ferromagnetic fcc Ni and fcc Pt.", "r²SCAN can give a metal moments that are too large, or that the real one lacks, and can choose the wrong order."], "values": {"formation_energy_eV_per_atom": -0.094, "energy_above_hull_meV_per_atom": 9, "cohesive_energy_eV_per_atom": 5.09, "band_gap_eV": 0.0, "states_at_fermi_level_per_eV_per_atom": 1.21, "unenhanced_sommerfeld_coefficient_mJ_per_K2_per_mol_of_atoms": 2.86, "density_g_per_cm3": 14.03, "volume_Å3_per_atom": 12.33, "magnetic_order": "ferromagnetic", "kind_of_order_is_decided_in_this_method": true, "net_moment_μB_per_formula_unit": 2.06, "formation_energy_with_spin_orbit_eV_per_atom": -0.089, "band_gap_with_spin_orbit_eV": 0.0, "states_at_fermi_level_with_spin_orbit_per_eV_per_atom": 1.22, "dimensions_of_bonding": 3, "is_polar": false, "nearest_neighbours_Å": {"Ni–Pt": 2.53}, "neighbours": {"Ni1": "4 Pt at 2.57 Å and 8 Ni (2 at 2.57, 4 at 2.58 and 2 at 2.59 Å) [cuboctahedron]", "Ni2": "6 Pt (4 at 2.58 and 2 at 2.63 Å) and 6 Ni (2 at 2.59 and 4 at 2.63 Å) [cuboctahedron]", "Ni3": "5 Pt at 2.53 to 2.64 Å and 7 Ni at 2.57 to 2.63 Å [cuboctahedron]", "Pt": "10 Ni at 2.53 to 2.64 Å and 2 Pt at 2.72 Å [cuboctahedron]"}, "lowest_mixture_of_other_formulas": [{"formula": "Ni3Pt", "space_group": "Pm-3m", "share_of_atoms": 0.667, "formation_energy_eV_per_atom": -0.09, "structure_is_from": "the Materials Project"}, {"formula": "NiPt", "space_group": "P4/mmm", "share_of_atoms": 0.333, "formation_energy_eV_per_atom": -0.132, "structure_is_from": "the Materials Project"}], "energy_above_that_mixture_meV_per_atom": 9}, "structure": {"cell": {"a": 8.098, "b": 3.696, "c": 5.171, "beta": 107.14}, "sites": [["Ni", "2a", 0, 0, 0], ["Ni", "2c", 0, 0, 0.5], ["Ni", "4i", 0.3316, 0, 0.1641], ["Pt", "4i", 0.34, 0, 0.6791]], "relaxed_in": "r²SCAN", "before_relaxation": {"source": "a calculated one from the Alexandria database", "space_group": "C2/m", "cell": {"a": 8.2, "b": 3.713, "c": 5.233, "beta": 107.5}, "sites": [["Ni", "2a", 0, 0, 0], ["Ni", "2c", 0, 0, 0.5], ["Ni", "4i", 0.3312, 0, 0.1639], ["Pt", "4i", 0.3397, 0, 0.6784]]}}, "notes_on_the_results": {"notes": ["Another structure of this formula, one from Alexandria in space group Cmcm, lies 2 meV per atom below the crystal, which counts as a tie, and has nearly the same volume."]}, "run_times": {"relaxation_and_ground_state": ["The learned potential PET-OMat, first guess at the structure, which DFT may not use (6 atoms): 7 s on 4 vCPUs (Intel Xeon).", "r²SCAN single point, 3 runs (6 atoms): from 8 s (135 k-points, spin-polarised) to 16 s (576 k-points, spin-polarised, light settings) on 4 vCPUs (AMD EPYC), summing to 34 s.", "r²SCAN single point, 17 runs (spin-polarised): from 10 s (12 atoms, 288 k-points, light settings) to 58 s (12 atoms, 560 k-points) on 16 vCPUs, summing to 5.1 min.", "r²SCAN relaxation, 5 runs (spin-polarised): from 18 s (6 atoms, 1,280 k-points, 4 steps) to 57 s (12 atoms, 660 k-points, 4 steps) on 16 vCPUs, summing to 2.5 min.", "r²SCAN single point, 5 runs (6 atoms, 576 k-points, spin-polarised, light settings): 49 s to 1.9 min each on 4 vCPUs (AMD EPYC), summing to 6.2 min.", "r²SCAN single point, 4 runs (spin-polarised, light settings): from 66 s (6 atoms, 576 k-points) to 4.8 min (12 atoms, 288 k-points) on 16 vCPUs (AMD EPYC), summing to 11 min.", "r²SCAN single point, with its SCF unconverged, 2 runs (6 atoms, 576 k-points, spin-polarised, light settings): 2.7 to 3.6 min each on 4 vCPUs (AMD EPYC).", "r²SCAN single point with band energies, 2 runs (6 atoms, 1,280 k-points, bands at 427 k-points, spin-polarised): 21 to 23 s each on 16 vCPUs (AMD EPYC).", "r²SCAN single point with density of states (6 atoms, 288 k-points, 2,304-point k-mesh for the density of states, spin-polarised): 15 s on 16 vCPUs (AMD EPYC).", "r²SCAN+SOC single point with density of states (6 atoms, 288 k-points, 2,304-point k-mesh for the density of states): 2.1 min on 16 vCPUs (AMD EPYC).", "Together these used 6.6 vCPU-hours."]}}